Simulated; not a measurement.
{"film": "amorphous Ga–Zn oxide (Ga:Zn = 1:2)", "defect": "none", "method": "Plane-wave PAW DFT in VASP 6.6.1, with the potentials In_d, Ga_d_GW, Zn, O and H, at 450 eV, in a periodic amorphous cell of about 72 metal atoms, made self-consistent at the one k-point (¼, ¼, ¼). Each run begins with a rough one in PBEsol, which in a charged cell gives a BRMIX warning, as it starts from neutral atoms. Every run is a single point at a structure that r²SCAN relaxed in our DFT code, in a cell that a learned potential had quenched. r²SCAN and LAK are meta-GGAs, and HSE06 is a screened hybrid. A shift is a core electron's binding energy, as XPS sees it, less its element's mean in the perfect cell. An initial-state shift has no hole, and is that of the depth of r²SCAN's 1s level, for the metals too. A shift with the hole comes from the cost in total energy of taking an electron from one atom's O 1s, In 3d, Ga 2p or Zn 2p shell and out of the cell, while the valence electrons relax, without spin, and the atoms and the other core electrons are held. That cost less the 1s level's depth is set against its mean over eight O, or two atoms of that metal, drawn at random from the perfect cell, and the difference is added to the initial-state shift. So a cell's drawn atoms of one element have the same mean shift in every method, and the methods' agreement on the metals is partly by construction. The crystals were relaxed in r²SCAN in VASP, and then run likewise. In, Ga and Zn count as bonded to O within 2.65, 2.35 and 2.5 Å, and to H within 2.45, 2.2 and 2.25, and H to O within 1.3.", "film's_making": "The film is modelled by 7 cubic, periodic and stoichiometric cells of 156 atoms, with no surface and no hydrogen of their own. A learned potential cooled each from a melt, at 30 K/ps from 1,900 to 700 K, at no pressure. Most compositions were cooled more slowly, but those like this one then tend to crystallise. 1 more of this film's cells was dropped for beginning to crystallise. r²SCAN relaxed the cells to zero pressure, though a cube keeps a shear stress of about 1 GPa, and aged them: it put a vacancy (neutral, and +2) or a proton at each O, or a hydride beside each metal atom, relaxed, undid that and relaxed again, and kept any form that was over 0.04 eV lower with no O–O or metal–metal bond. A wider search can still find lower ones. A sputtered or ALD film isn't made so, and its structure may differ.", "known_errors": "An initial-state shift can have the wrong sign beside a defect: in our first 450 or so defects, r²SCAN's hole added 0.4 to 1.0 eV at a hydroxyl, and took 0.3 to 1.0 eV from a metal with trapped electrons, 0.2 ± 0.1 from a hydride's metal and 0.1 ± 0.2 from an O beside a vacancy. Beside a charged defect that was alone, with no free carriers, the shifts would be roughly 0.2 eV higher for each positive charge and lower for each negative one, which can be 100% of them, and that isn't added. The few drawn atoms leave the zero of the shifts with a hole unsure by about 0.04 eV, or 8% of a shift of 0.5 eV. In five defects' cells, a cutoff of 600 eV or four k-points moved r²SCAN's shifts by at most 0.01 eV, or 2% of their mean size. Between gases, such shifts were within about 5% of those of PySCF with all electrons, though each metal had only two or three gases. No larger cell was tried, and no second code has repeated a film.", "lab_check": "Against hydroxyls' measured O 1s shifts in eight crystalline hydroxides and oxyhydroxides, r²SCAN's were 14% (0.16 eV) off on average, mostly too small, which passes our bar of 25%. LAK's and HSE06's were 12% off. In amorphous InGaZnO₄, ZnGa₂O₄ and ZnAl₂O₄, seven separations of O 1s from a metal's line, less the same in that metal's own oxide, were 92% (0.23 eV) off in r²SCAN, which misses that bar, though the sources themselves scatter by 0.1 to 0.3 eV. The shifts of metal–metal bonds in GaSe and InSe had the right sign and were 33% too small, but are too few for a test. No shift at a vacancy or a hydride was checked.", "series": "XPS shifts: perfect cells of amorphous Ga–Zn oxide (Ga:Zn = 1:2)", "cell": {"name": "cell 3", "atoms": "Ga24 Zn48 O84", "side_Å": 12.61, "film's_density_g/cm³": 5.14}, "atoms": [{"line": "Ga 2p of atom 18", "neighbours": "O at 1.83, 1.83, 1.84 and 1.92 Å; nearest metal Zn at 3.05 Å", "initial-state_shift_in_r²SCAN_eV": -0.32, "shift_with_the_hole_eV": {"r²SCAN": -0.33, "LAK": -0.34, "HSE06": -0.35}}, {"line": "Ga 2p of atom 21", "neighbours": "O at 1.80, 1.83, 1.84 and 1.88 Å; nearest metal Ga at 3.05 Å", "initial-state_shift_in_r²SCAN_eV": 0.29, "shift_with_the_hole_eV": {"r²SCAN": 0.31, "LAK": 0.31, "HSE06": 0.33}}, {"line": "Zn 2p of atom 41", "neighbours": "O at 1.91, 1.93, 2.03 and 2.04 Å; nearest metal Zn at 2.92 Å", "initial-state_shift_in_r²SCAN_eV": -0.05, "shift_with_the_hole_eV": {"r²SCAN": 0.01, "LAK": 0.01, "HSE06": 0.04}}, {"line": "Zn 2p of atom 47", "neighbours": "O at 1.86, 1.90, 2.02 and 2.13 Å; nearest metal Zn at 2.91 Å", "initial-state_shift_in_r²SCAN_eV": -0.52, "shift_with_the_hole_eV": {"r²SCAN": -0.57, "LAK": -0.58, "HSE06": -0.6}}, {"line": "O 1s of atom 97", "neighbours_(and_how_many_O_each_metal_has)": "Ga at 1.80 Å (4 O), Ga at 1.89 Å (4 O), Zn at 1.98 Å (4 O)", "initial-state_shift_in_r²SCAN_eV": -0.08, "shift_with_the_hole_eV": {"r²SCAN": 0.04, "LAK": 0.05, "HSE06": 0.05}}, {"line": "O 1s of atom 106", "neighbours_(and_how_many_O_each_metal_has)": "Ga at 1.85 Å (4 O), Zn at 2.02 Å (4 O), Zn at 2.07 Å (4 O), Zn at 2.15 Å (5 O)", "initial-state_shift_in_r²SCAN_eV": 0.28, "shift_with_the_hole_eV": {"r²SCAN": 0.11, "LAK": 0.1, "HSE06": 0.11}}, {"line": "O 1s of atom 112", "neighbours_(and_how_many_O_each_metal_has)": "Ga at 1.81 Å (4 O), Ga at 1.83 Å (4 O), Zn at 2.01 Å (4 O)", "initial-state_shift_in_r²SCAN_eV": -0.06, "shift_with_the_hole_eV": {"r²SCAN": 0.07, "LAK": 0.09, "HSE06": 0.07}}, {"line": "O 1s of atom 114", "neighbours_(and_how_many_O_each_metal_has)": "Ga at 1.83 Å (4 O), Zn at 2.03 Å (4 O), Zn at 2.03 Å (4 O), Zn at 2.11 Å (5 O)", "initial-state_shift_in_r²SCAN_eV": 0.36, "shift_with_the_hole_eV": {"r²SCAN": 0.23, "LAK": 0.22, "HSE06": 0.25}}, {"line": "O 1s of atom 130", "neighbours_(and_how_many_O_each_metal_has)": "Ga at 1.87 Å (4 O), Ga at 1.88 Å (4 O), Ga at 1.91 Å (4 O)", "initial-state_shift_in_r²SCAN_eV": 0.91, "shift_with_the_hole_eV": {"r²SCAN": 1.04, "LAK": 1.08, "HSE06": 1.09}}, {"line": "O 1s of atom 133", "neighbours_(and_how_many_O_each_metal_has)": "Zn at 1.94 Å (4 O), Ga at 1.95 Å (5 O), Zn at 2.00 Å (5 O), Zn at 2.06 Å (5 O)", "initial-state_shift_in_r²SCAN_eV": -0.37, "shift_with_the_hole_eV": {"r²SCAN": -0.52, "LAK": -0.57, "HSE06": -0.56}}, {"line": "O 1s of atom 143", "neighbours_(and_how_many_O_each_metal_has)": "Ga at 1.82 Å (4 O), Zn at 1.92 Å (4 O), Zn at 1.94 Å (4 O)", "initial-state_shift_in_r²SCAN_eV": -0.63, "shift_with_the_hole_eV": {"r²SCAN": -0.66, "LAK": -0.67, "HSE06": -0.71}}, {"line": "O 1s of atom 144", "neighbours_(and_how_many_O_each_metal_has)": "Ga at 1.83 Å (4 O), Ga at 1.89 Å (4 O), Zn at 1.93 Å (4 O)", "initial-state_shift_in_r²SCAN_eV": -0.2, "shift_with_the_hole_eV": {"r²SCAN": -0.09, "LAK": -0.08, "HSE06": -0.09}}], "initial-state_shifts_of_all_its_atoms_in_r²SCAN_eV": {"Ga": {"atoms": 24, "standard_deviation": 0.35, "least": -0.77, "most": 0.51, "mean_by_neighbours,_where_three_or_more_have_them": {"the 23 with 4 O": 0.0}}, "Zn": {"atoms": 48, "standard_deviation": 0.35, "least": -0.83, "most": 0.72, "mean_by_neighbours,_where_three_or_more_have_them": {"the 38 with 4 O": 0.02, "the 10 with 5 O": -0.06}}, "O": {"atoms": 84, "standard_deviation": 0.42, "least": -0.94, "most": 0.91, "mean_by_neighbours,_where_three_or_more_have_them": {"the 14 with Ga2Zn": 0.11, "the 6 with Ga2Zn2": 0.35, "the 3 with Ga3": 0.55, "the 17 with GaZn2": -0.38, "the 31 with GaZn3": 0.14, "the 3 with Zn3": -0.72, "the 10 with Zn4": -0.12}}}, "mean_binding_energy_of_O_1s_less_a_metal_line's,_less_the_same_in_its_crystalline_oxide_eV": {"Ga 2p, against β-Ga₂O₃": {"r²SCAN": -0.1, "LAK": -0.07, "HSE06": -0.12}, "Zn 2p, against ZnO": {"r²SCAN": -0.1, "LAK": -0.06, "HSE06": -0.07}}, "mean_seconds_for_one_hole_on_16_vCPUs,_with_the_last_two_starting_from_r²SCAN's_orbitals": {"the start in PBEsol": 213, "r²SCAN": 273, "LAK": 296, "HSE06": 2129}, "run_times": ["r²SCAN ground state, with core levels and field gradients, in VASP (156 atoms): 485 s on 16 vCPUs (AMD EPYC).", "single points with a core hole in r²SCAN, then LAK, then HSE06, in VASP, 12 runs (156 atoms): 2,399 to 3,886 s each on 16 vCPUs (AMD EPYC, Intel Xeon).", "LAK ground state, with core levels and field gradients, in VASP (156 atoms): 611 s on 16 vCPUs (Intel Xeon).", "HSE06 ground state, with core levels and field gradients, in VASP (156 atoms): 2,783 s on 16 vCPUs (AMD EPYC)."]}